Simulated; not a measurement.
{"film": "amorphous In–Ga–Zn oxide (In:Ga:Zn = 1:1:2)", "defect": "an oxygen vacancy", "method": "Plane-wave PAW DFT in VASP 6.6.1, with the potentials In_d, Ga_d_GW, Zn, O and H, at 450 eV, in a periodic amorphous cell of about 72 metal atoms, made self-consistent at the one k-point (¼, ¼, ¼). Each run begins with a rough one in PBEsol, which in a charged cell gives a BRMIX warning, as it starts from neutral atoms. Every run is a single point at a structure that r²SCAN relaxed in our DFT code, in a cell that a learned potential had quenched. A defect's structure is a minimum from a search about one site. It needn't be the lowest there, nor its charge the stable one. The cell has one defect for about 100 O, and a uniform background cancels any charge. Its O are matched to the perfect film's by the least movement, which also names any vacant site, and a distance from the defect is from the nearest of that site and its H. r²SCAN and LAK are meta-GGAs, and HSE06 is a screened hybrid. A quadrupole coupling, as NMR sees it, is C_Q = eQV_zz/h, where V_zz is the largest principal value in size of the electric field gradient at the nucleus, with the atoms at rest and no spin. η is that tensor's asymmetry, from 0 to 1, and near 1 the sign of C_Q means little. Q is 2.85783 for ²H, −25.58 for ¹⁷O, 772 for ¹¹⁵In, 107 for ⁷¹Ga and 122 for ⁶⁷Zn, in mb (Pyykkö, Mol. Phys. 116, 1328, 2018), the last good to 8%. The cores are frozen, so their polarisation is left out. The atoms described are any H, any hydroxyl's O, the nearest metal to any H on metal and, where electrons are trapped, the nearby metal or pair of metals whose spheres gain most s electrons in r²SCAN. Beside an H, those must also match the metals that hold the electrons in our DFT code. If that leaves no O or no metal, the most changed one is added, which is that within 4 Å whose 1s level the defect moves most, up or down. In, Ga and Zn count as bonded to O within 2.65, 2.35 and 2.5 Å, and to H within 2.45, 2.2 and 2.25, and H to O within 1.3.", "film's_making": "The film is modelled by 8 cubic, periodic and stoichiometric cells of 162 atoms, with no surface and no hydrogen of their own. A learned potential cooled each from a melt, at 30 K/ps from 1,900 to 700 K, at no pressure. Most compositions were cooled more slowly, but those like this one then tend to crystallise. r²SCAN relaxed the cells to zero pressure, though a cube keeps a shear stress of about 1 GPa, and aged them: it put a vacancy (neutral, and +2) or a proton at each O, or a hydride beside each metal atom, relaxed, undid that and relaxed again, and kept any form that was over 0.04 eV lower with no O–O or metal–metal bond. A wider search can still find lower ones. A sputtered or ALD film isn't made so, and its structure may differ.", "known_errors": "Against PySCF's r²SCAN with all electrons in 11 small molecules, the gradients at In, Ga and Zn were on average 10 to 12% too small with the usual potentials, and 2 to 4% with semicore ones, which free the next s and p shells. With either they were about 4% too small at O, and 3% too large at H. In four cells of amorphous InGaZnO₄, semicore potentials raised In's by 10%, Ga's by 9% and Zn's by 4%. No value here is corrected for that. In five defects' cells with the usual potentials, a cutoff of 600 eV or four k-points moved an element's in r²SCAN by under 1% on average. No larger cell was tried, and no second code has repeated a film.", "lab_check": "Against seven measured couplings of Zn, Ga and O in crystalline oxides and hydroxides, r²SCAN's median miss was 20%, which misses our bar of 15%, LAK's 20% and HSE06's 18%. r²SCAN's were 20 to 26% too small at three Ga, 43% at the one Zn, and up to 17% too large at three O. With semicore potentials, which we tried afterwards, its median miss was 18%. We found none at In or H, or in a film.", "series": "Quadrupole couplings: oxygen vacancies in amorphous In–Ga–Zn oxide (In:Ga:Zn = 1:1:2)", "cell": {"name": "cell 6, site 156", "atoms_with_no_defect": "In18 Ga18 Zn36 O90", "side_Å": 12.8, "film's_density_g/cm³": 5.67}, "charge": "+2", "metals_about_the_vacant_site_in_the_perfect_film": "Ga2Zn", "atoms_within_4_Å_of_the_defect_or_described_below,_by_their_numbers_in_this_cell,_xyz_in_Å": "the vacant site: 0.00 0.00 0.00; Zn 41: -0.28 0.87 -1.63; O 111: 1.60 1.06 -0.32; O 108: -1.47 1.60 -0.01; O 140: 0.47 -1.03 -1.87; Ga 35: 1.09 1.33 1.42; Zn 63: 0.13 -2.44 -0.54; Zn 61: 2.32 -0.69 -0.89; O 144: 0.17 0.23 2.63; O 95: 1.86 -2.09 0.32; O 153: -2.59 -1.24 -0.08; Ga 21: -2.79 0.50 -0.75; O 137: -2.05 0.46 -2.42; Ga 19: -2.05 -1.89 1.58; O 147: -0.51 -2.86 1.42; O 131: 0.42 3.03 1.41; O 73: 0.56 2.37 -2.46; Ga 31: -1.20 3.35 0.48; Ga 30: 2.06 2.83 -1.36; O 90: 2.66 0.90 2.56; Ga 23: 0.66 -1.28 -3.68", "about_this_form": ["The film doesn't go back once this defect is undone, so its changes include a lasting rearrangement."], "nuclei": [{"nucleus": "¹⁷O of atom 90", "is": "the most changed O within 4 Å", "neighbours_(and_how_many_O_each_metal_has)": "Ga at 1.92 Å (4 O), Ga at 1.99 Å (4 O), In at 2.10 Å (5 O), Zn at 2.32 Å (4 O)", "from_the_defect_Å": 3.8, "in_the_perfect_film": "Ga at 1.81 Å (4 O), Zn at 1.95 Å (4 O), In at 2.05 Å (5 O)", "moved_from_there_Å": 1.13, "in_the_perfect_film_in_r²SCAN": {"C_Q_MHz": 4.68, "η": 0.51}, "C_Q_MHz": {"r²SCAN": 2.85, "LAK": 2.72, "HSE06": 2.98}, "η": {"r²SCAN": 0.36, "LAK": 0.34, "HSE06": 0.41}}, {"nucleus": "⁷¹Ga of atom 19", "is": "the most changed metal within 4 Å", "neighbours": "O at 1.77, 1.83, 1.86 and 2.06 Å; nearest metal Ga at 2.74 Å", "from_the_defect_Å": 3.21, "in_the_perfect_film": "O at 1.84, 1.85, 1.86 and 1.88 Å; nearest metal Ga at 3.10 Å", "moved_from_there_Å": 1.31, "in_the_perfect_film_in_r²SCAN": {"C_Q_MHz": -10.6, "η": 1.0}, "C_Q_MHz": {"r²SCAN": 36.7, "LAK": 36.8, "HSE06": 38.0}, "η": {"r²SCAN": 0.73, "LAK": 0.72, "HSE06": 0.74}}], "other_atoms_within_4_Å": {"columns": "the atom (and its neighbours), its distance from the defect in Å, C_Q in MHz in the perfect film in r²SCAN, the same here in r²SCAN, LAK and HSE06, and η here in r²SCAN", "rows": ["Zn 41 (5 O, was 4 O) 1.87 23.7 16.6 16.9 16.8 0.85", "O 111 (Ga2Zn2, was InGaZn) 1.94 -4.41 3.85 3.69 3.96 0.48", "O 108 (Ga2Zn) 2.17 -6.22 -4.88 -4.53 -5.11 0.82", "O 140 (GaZn3, was InGaZn) 2.18 5.00 3.36 3.22 3.44 0.91", "Ga 35 (4 O) 2.23 6.2 29.8 29.8 30.8 0.33", "Zn 63 (4 O, was 5 O) 2.50 -23.1 35.4 36.1 35.7 0.35", "Zn 61 (4 O) 2.58 -17.2 24.0 24.6 24.6 0.37", "O 144 (Ga2Zn) 2.65 5.14 4.64 4.27 4.86 0.63", "O 95 (GaZn2) 2.82 6.13 -5.65 -5.31 -5.88 0.92", "O 153 (InGa2) 2.88 5.96 4.85 4.57 5.03 0.63", "Ga 21 (4 O) 2.93 -17.0 -11.2 -11.2 -11.8 0.47", "O 137 (GaZn2) 3.20 5.44 5.32 4.92 5.50 0.67", "O 147 (Ga2Zn) 3.24 -4.05 -3.05 -2.88 -3.12 0.24", "O 131 (Ga2Zn) 3.37 4.56 5.29 4.90 5.49 0.48", "O 73 (Ga2Zn) 3.46 6.82 5.47 5.12 5.66 0.78", "Ga 31 (4 O) 3.59 14.0 12.3 12.3 12.8 0.83", "Ga 30 (5 O, was 4 O) 3.75 31.6 17.4 17.5 18.0 0.59", "Ga 23 (4 O) 3.95 -23.2 -9.7 -9.7 -10.3 0.50"]}, "run_times": ["r²SCAN ground state, with core levels and field gradients, in VASP, 2 runs (161 to 162 atoms): 575 to 741 s each on 16 vCPUs (AMD EPYC).", "LAK ground state, with core levels and field gradients, in VASP (161 atoms): 1,009 s on 16 vCPUs (AMD EPYC).", "HSE06 ground state, with core levels and field gradients, in VASP (161 atoms): 2,813 s on 16 vCPUs (Intel Xeon)."]}